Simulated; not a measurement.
{"series": "Guests as interstitials at the coincidence interface of RuAl(110) with hcp Co(0001)", "what_changes": "the guest", "about": "These values are gathered from the members' own records, and the series may have further members that aren't given here. A pair of members is compared in the methods that have both. The methods disagree on it if two put it in opposite orders, each by more than any stated margin, and it's otherwise too close to tell if one is within that margin. Signs are counted likewise. A percentage is null where the mean size is within the margin. Agreement between methods doesn't show that they're right.", "quantities": [{"quantity": "segregation energy, in eV: the guest's lowest form at the interface less its lowest in the bulk, so negative where it's bound", "methods_and_checks": ["A guest is kept to its named sort of site, in the bulk too, though it may prefer another. In our tests on 6 cases at interfaces, twice the area moved the lowest segregation energy by 0.04 eV on average (8% of the mean size, and at most 0.11 eV), and the change in the work of separation by 0.07 eV on average (8% of the mean size, and at most 0.18 eV). Harder searches on other potentials found a form over 0.05 eV lower, in the bulk or at the interface, in none of 20 random cases, and on the faces in 4 of 20. None of those tests had a compound wire or SiO2. An added guest in a conducting compound has many forms. Too few measurements could be compared to pass or fail our segregation energies at interfaces. Against the only one, a loosely measured enthalpy at Al's interface with Al₂O₃, r²SCAN bound the guest too weakly, by 57% of the measured size."], "members": [{"member": "H as an interstitial"}, {"member": "B as an interstitial"}, {"member": "C as an interstitial"}, {"member": "N as an interstitial"}, {"member": "F as an interstitial"}]}, {"quantity": "change in the ideal work of separation, in eV for each guest, when the interface is parted into two free faces, with the guest on the face of the wire", "methods_and_checks": ["A guest is kept to its named sort of site, in the bulk too, though it may prefer another. In our tests on 6 cases at interfaces, twice the area moved the lowest segregation energy by 0.04 eV on average (8% of the mean size, and at most 0.11 eV), and the change in the work of separation by 0.07 eV on average (8% of the mean size, and at most 0.18 eV). Harder searches on other potentials found a form over 0.05 eV lower, in the bulk or at the interface, in none of 20 random cases, and on the faces in 4 of 20. None of those tests had a compound wire or SiO2. An added guest in a conducting compound has many forms. This sort missed its lab check, of the sign of a guest's effect on adhesion. With the guest in the lowest form that counted on either face, r²SCAN (in some cases r²SCAN+rVV10) had the right sign in 12 of 13 cases where it lowers a measured adhesion, and in 6 of 11 where it raises one (3 of 11 before we found values on oxides' faces unsound, and stopped counting them). With the guest kept on the wire's face those were 9 of 13 and 9 of 11. Most of the measurements are loose, and a bare face can be far more reactive than a real one."], "members": [{"member": "H as an interstitial"}, {"member": "B as an interstitial"}, {"member": "C as an interstitial"}, {"member": "N as an interstitial"}, {"member": "F as an interstitial"}]}, {"quantity": "change in the ideal work of separation, in eV for each guest, when the interface is parted into two free faces, with the guest on the face of the other material", "methods_and_checks": ["A guest is kept to its named sort of site, in the bulk too, though it may prefer another. In our tests on 6 cases at interfaces, twice the area moved the lowest segregation energy by 0.04 eV on average (8% of the mean size, and at most 0.11 eV), and the change in the work of separation by 0.07 eV on average (8% of the mean size, and at most 0.18 eV). Harder searches on other potentials found a form over 0.05 eV lower, in the bulk or at the interface, in none of 20 random cases, and on the faces in 4 of 20. None of those tests had a compound wire or SiO2. An added guest in a conducting compound has many forms. This sort missed its lab check, of the sign of a guest's effect on adhesion. With the guest in the lowest form that counted on either face, r²SCAN (in some cases r²SCAN+rVV10) had the right sign in 12 of 13 cases where it lowers a measured adhesion, and in 6 of 11 where it raises one (3 of 11 before we found values on oxides' faces unsound, and stopped counting them). With the guest kept on the wire's face those were 9 of 13 and 9 of 11. Most of the measurements are loose, and a bare face can be far more reactive than a real one."], "members": [{"member": "H as an interstitial"}, {"member": "B as an interstitial"}, {"member": "C as an interstitial"}, {"member": "N as an interstitial"}, {"member": "F as an interstitial"}]}]}